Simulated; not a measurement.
{"formula": "WTe2", "space_group": "Pmn2_1", "property": "relaxed structure and ground state", "method": {"name": "r²SCAN+rVV10", "program": "dft", "spin_orbit_shift_from": {"band gap": "r²SCAN+rVV10+SOC", "formation energy": "r²SCAN+rVV10+SOC"}, "in_general": "The crystal is relaxed with density functional theory in a plane-wave PAW code, using r²SCAN+rVV10, with spin. That is r²SCAN, a meta-GGA functional, with the nonlocal rVV10 term for dispersion forces. DFT starts from a learned potential's guess (PET-MAD or PET-OMat) where that lies near the starting structure, and from the starting structure too where the guess goes far. A few collinear magnetic orders are tried wherever a moment survives, and the relaxation keeps the starting symmetry unless such an order lowers it. All this is at 0 K, for perfectly ordered crystals, without zero-point energy, spin–orbit coupling or a Hubbard U."}, "values": {"volume_Å3_per_atom": 26.34, "density_g_per_cm3": 9.23, "formation_energy_eV_per_atom": -0.115, "cohesive_energy_eV_per_atom": 4.58, "band_gap_eV": 0.0, "formation_energy_with_spin_orbit_eV_per_atom": -0.097, "band_gap_with_spin_orbit_eV": 0.0, "magnetic_order": "none"}, "structure": {"cell": {"a": 3.5, "b": 6.278, "c": 14.383}, "sites": [["W", "2a", 0, 0.0565, 0], ["W", "2a", 0, 0.5882, 0.4853], ["Te", "2a", 0, 0.1921, 0.3914], ["Te", "2a", 0, 0.3144, 0.8481], ["Te", "2a", 0, 0.6603, 0.0938], ["Te", "2a", 0, 0.8453, 0.6371]], "relaxed_in": "r²SCAN+rVV10", "starting_structure": "a calculated one from the Materials Project", "before_relaxation": {"space_group": "Pmn2_1", "cell": {"a": 3.519, "b": 6.302, "c": 15.006}, "sites": [["W", "2a", 0, 0.044, 0], ["W", "2a", 0, 0.6004, 0.4856], ["Te", "2a", 0, 0.2042, 0.3955], ["Te", "2a", 0, 0.3027, 0.8545], ["Te", "2a", 0, 0.648, 0.0901], ["Te", "2a", 0, 0.8577, 0.6312]]}}, "notes_on_the_results": {"notes": ["Relaxed WTe₂: space group Pmn2_1, 12 atoms in the primitive cell, 26.34 Å³ per atom, 9.23 g/cm³", "Neighbours: W1 has 6 Te at 2.71 to 2.83 Å and 4 W (2 at 2.84 and 2 at 3.50 Å) [WTe₆ octahedron, angles 77 to 117°]. W2 has 6 Te at 2.71 to 2.83 Å and 4 W (2 at 2.84 and 2 at 3.50 Å) [WTe₆ octahedron, angles 77 to 117°]. Te1 has 3 W (2 at 2.82 and 1 at 2.83 Å). Te2 has 3 W (2 at 2.71 and 1 at 2.72 Å). Te3 has 3 W (2 at 2.82 and 1 at 2.83 Å). Te4 has 3 W (2 at 2.71 and 1 at 2.72 Å).", "The strongest bonds, judged by their lengths, form layers, and the shortest contact between those is Te–Te at 4.06 Å.", "Formation energy: −0.115 eV per atom, from bcc W (space group Im-3m) and trigonal Te (space group P3_121).", "Magnetism: no moments. No lower state came from starting with parallel spins.", "Band gap (r²SCAN+rVV10): none, as the valence and conduction bands overlap, by at least 0.15 eV. The density of states at the Fermi level, averaged over about 0.1 eV, is 0.13 per eV per atom.", "Band gap in r²SCAN+rVV10, with spin–orbit coupling: none, as the valence and conduction bands overlap by at least 0.10 eV. Without it there is none, as they overlap by at least 0.15 eV. The two overlaps come from different k-points, so a change in them needn't all be the coupling's. The coupling lowers the density of states at the Fermi level by 0.01 per eV per atom, to 0.12.", "In r²SCAN+rVV10 the coupling raises the formation energy by 0.018 eV per atom, to −0.097."]}, "run_times": {"this_calculation": ["r²SCAN+rVV10 single point, 2 runs (12 atoms): 33 s (108 k-points, light settings) and 60 s (30 k-points, spin-polarised) on 4 vCPUs (Intel Xeon).", "r²SCAN+rVV10 single point, 2 runs (12 atoms, 108 k-points, spin-polarised, light settings): 9 to 10 s each on 16 vCPUs (AMD EPYC).", "r²SCAN+rVV10 relaxation, 2 runs (12 atoms): 19 s (294 k-points, 5 steps) and 20 s (120 k-points, 9 steps) on 16 vCPUs (AMD EPYC).", "r²SCAN+rVV10 single point with band energies, 4 runs (12 atoms, 144 k-points): from 7 s (bands at 7 k-points) to 32 s (bands at 435 k-points) on 16 vCPUs, summing to 74 s.", "r²SCAN+rVV10 single point with density of states (12 atoms, 72 k-points, 576-point k-mesh for the density of states): 19 s on 16 vCPUs (AMD EPYC).", "r²SCAN+rVV10+SOC single point with density of states (12 atoms, 72 k-points, 576-point k-mesh for the density of states): 2.8 min on 16 vCPUs (AMD EPYC).", "r²SCAN+rVV10+SOC single point with band energies (12 atoms, 72 k-points, bands at 15 k-points): 24 s on 16 vCPUs (AMD EPYC).", "Together these used 98 vCPU-minutes."]}}